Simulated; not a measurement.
{"formula": "C4H2O3", "space_group": "P2_12_12_1", "property": "electric field gradients and quadrupole couplings", "method": {"name": "r²SCAN+rVV10", "program": "dft", "known_error": "In our tests on 74 crystals, 83 quadrupole couplings of various elements lay typically 10% from the measured ones, and within 25% four times in five, though small ones can be far off."}, "notes": ["The gradients are for atoms at rest. Vzz is the tensor's principal value of largest size. A coupling is the size of eQVzz/h, for the isotope's tabulated quadrupole moment Q (Stone, IAEA, INDC(NDS)-0833, 2021). A site's number counts its element's sites in the structure's order.", "Our tests had no ²H. Where water or a CH₃, NH₃ or NH₄ group turns, a measured coupling is an average, and can be far smaller.", "The remaining notes are on the crystal's structure and ground state.", "In a crystal of molecules, the gap in r²SCAN+rVV10 was typically 35 to 45% narrower than by G₀W₀ in our tests."], "values": {"sites": {"C1": {"Vzz_1e21_V_per_m2": -3.92, "asymmetry": 0.68}, "C2": {"Vzz_1e21_V_per_m2": 3.42, "asymmetry": 0.68}, "C3": {"Vzz_1e21_V_per_m2": -3.97, "asymmetry": 0.69}, "C4": {"Vzz_1e21_V_per_m2": 3.35, "asymmetry": 0.69}, "H1": {"Vzz_1e21_V_per_m2": 2.89, "asymmetry": 0.02, "isotope": "2H", "quadrupole_coupling_size_MHz": 0.2, "highest_NQR_line_MHz": 0.151}, "H2": {"Vzz_1e21_V_per_m2": 2.89, "asymmetry": 0.02, "isotope": "2H", "quadrupole_coupling_size_MHz": 0.2, "highest_NQR_line_MHz": 0.151}, "O1": {"Vzz_1e21_V_per_m2": 12.6, "asymmetry": 0.53, "Vzz_axis": "at 36° to its shortest bond (to C)", "isotope": "17O", "quadrupole_coupling_size_MHz": 7.79, "highest_NQR_line_MHz": 2.23}, "O2": {"Vzz_1e21_V_per_m2": -16.0, "asymmetry": 0.23, "Vzz_axis": "at 89° to its shortest bond (to C)", "isotope": "17O", "quadrupole_coupling_size_MHz": 9.89, "highest_NQR_line_MHz": 2.94}, "O3": {"Vzz_1e21_V_per_m2": -16.0, "asymmetry": 0.22, "Vzz_axis": "at 89° to its shortest bond (to C)", "isotope": "17O", "quadrupole_coupling_size_MHz": 9.89, "highest_NQR_line_MHz": 2.94}}}, "structure": {"cell": {"a": 5.231, "b": 6.824, "c": 10.91}, "sites": [["C", "4a", 0.0572, 0.0499, 0.4762], ["C", "4a", 0.1223, 0.9403, 0.8359], ["C", "4a", 0.1619, 0.1821, 0.2952], ["C", "4a", 0.1842, 0.0191, 0.9436], ["H", "4a", 0.049, 0.4563, 0.7179], ["H", "4a", 0.0761, 0.1161, 1.0019], ["O", "4a", 0.027, 0.6755, 0.1154], ["O", "4a", 0.0752, 0.5141, 0.937], ["O", "4a", 0.1331, 0.2759, 0.2034]], "relaxed_in": "r²SCAN+rVV10", "starting_structure": "a measured one from the Crystallography Open Database"}, "ground_state": {"method": "r²SCAN+rVV10", "program": "dft", "energy_above_hull_meV_per_atom": 284, "magnetic_order": "none"}, "notes_on_the_results": {"notes": ["By Löwdin's projections, O1's p orbital along the axis of Vzz holds 1.30 electrons, and the two across it 1.68 each on average; O2's p orbital along the axis of Vzz holds 1.81 electrons, and the two across it 1.45 each on average; O3's p orbital along the axis of Vzz holds 1.81 electrons, and the two across it 1.45 each on average. These counts move charge from anions to cations, so they compare only between sites with like neighbours, and to about 0.03 electron. In our tests such counts followed large changes of a gradient, but not always those of about 10%.", "The remaining notes are on the crystal's structure and ground state.", "Its volume ends 6% smaller than in the measured structure from which it began. The calculation leaves out thermal and zero-point expansion."]}, "run_times": {"this_property": ["r²SCAN+rVV10 single point with electric field gradients (36 atoms, 108 k-points): 16 s on 16 vCPUs (AMD EPYC).", "r²SCAN+rVV10 single point (36 atoms, 108 k-points): 23 s on 16 vCPUs (AMD EPYC).", "Together these used 10 vCPU-minutes."]}}